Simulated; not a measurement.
{"formula": "Hf2O", "space_group": "Pnnm", "property": "plasma frequency and Fermi velocity", "method": {"name": "r²SCAN", "program": "The DFT code and BoltzTraP2 26.3.1", "known_error": "In our tests on 28 metals, its plasma frequencies missed the measured ones by 13% in the median and were mostly too high, most of all in the magnets Fe and FeSn, at 1.7 and 2.6 times the measured."}, "notes": ["BoltzTraP2 interpolated the bands from 924 irreducible k-points. The sums over the Fermi surface are at 300 K, without spin–orbit coupling. The plasma frequency is Drude's, unscreened. All electrons are taken to have one mean free path λ, which isn't calculated. Correlations that make electrons heavier are left out."], "values": {"plasma_frequency_eV": 3.16, "rms_fermi_velocity_1e5_m_per_s": 4.94, "resistivity_times_mean_free_path_1e-16_ohm_m2": 25.5, "lowest_plasma_frequency_eV": 2.47, "highest_plasma_frequency_eV": 3.69, "resistivity_times_mean_free_path_along_best_axis_1e-16_ohm_m2": 19.4, "resistivity_times_mean_free_path_along_worst_axis_1e-16_ohm_m2": 39.4}, "structure": {"cell": {"a": 5.073, "b": 5.708, "c": 3.159}, "sites": [["Hf", "4g", 0.2363, 0.3406, 0], ["O", "2a", 0, 0, 0]], "relaxed_in": "r²SCAN", "starting_structure": "a calculated one from the Alexandria database"}, "ground_state": {"method": "r²SCAN", "program": "dft", "energy_above_hull_meV_per_atom": 51, "magnetic_order": "none"}, "notes_on_the_results": {"notes": ["The plasma frequency is 3.69 eV along a, 3.21 along b and 2.47 along c, with a root mean square of 3.16.", "The resistivity times λ is 19.4 × 10⁻¹⁶ Ω m² along a, 24.6 along b and 39.4 along c, with a harmonic mean of 25.5."]}, "run_times": {"this_property": ["r²SCAN single point with band energies, 3 runs (6 atoms, 450 k-points): from 8 s (bands at 150 k-points) to 29 s (bands at 320 k-points) on 4 vCPUs (AMD EPYC), summing to 60 s.", "r²SCAN single point with band energies, 2 runs (6 atoms, 450 k-points): 7 s (bands at 360 k-points) and 14 s (bands at 924 k-points) on 16 vCPUs (AMD EPYC).", "BoltzTraP2, band interpolation and Boltzmann transport, 3 runs (6 atoms, 4 bands): from 5 s (150 irreducible k-points) to 9 s (924 irreducible k-points) on 4 vCPUs (Intel Xeon), summing to 19 s.", "Together these used 11 vCPU-minutes."]}}